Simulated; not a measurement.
{"formula": "CrO2", "space_group": "P4_2/mnm", "property": "sound speeds, the Debye temperature, and rough estimates of the thermal conductivity", "method": {"name": "Christoffel's equation for sound, starting from the crystal as relaxed in optB86b-vdW", "program": "VASP 6.6.1", "run_in": "optB86b-vdW", "by_quantity": ["Debye temperature, longitudinal speed of sound, transverse speed of sound: optB86b-vdW, from the elastic constants"], "in_general": "The elastic constants, from strained cells in the ground state's own method, give the speeds and the Debye temperature. Cahill's model gives the conductivity of a glass, and Slack's formula a rough one for the crystal, with no scattering calculated and the anharmonicity guessed from Poisson's ratio. In our test on 51 measured crystals, with r²SCAN's elastic constants, Slack's was typically off by a factor of 2.6, either way. The ground state's own program gives the stresses. Our own scripts fit the elastic constants to them, and apply the published formulas.", "caveats": ["The ground state's runs didn't search the filling of the open d or f shell, so a state of lower energy, perhaps with a gap, may have been missed."]}, "structure": {"cell": {"a": 4.415, "c": 2.909}, "sites": [["Cr", "2a", 0, 0, 0], ["O", "4f", 0.3031, 0.3031, 0]], "relaxed_in": "optB86b-vdW", "starting_structure": "a measured one from the Crystallography Open Database"}, "values": {"longitudinal_sound_speed_of_a_polycrystal_in_km/s": 9.01, "shear_sound_speed_of_a_polycrystal_in_km/s": 4.83, "Debye_mean_of_the_sound_speeds_in_km/s": 5.28, "highest_sound_speed_in_any_direction_in_km/s": 10.07, "lowest_sound_speed_in_any_direction_in_km/s": 2.73, "acoustic_impedance_of_a_polycrystal_in_MRayl": 44.3, "Debye_temperature_from_the_elastic_constants_in_K": 743, "least_lattice_thermal_conductivity_at_300_K_by_Cahill's_model_in_W/(m_K)": 1.59, "lattice_thermal_conductivity_at_300_K_by_Slack's_formula_in_W/(m_K)": null}, "notes_on_the_results": {"notes": ["Sound, from the elastic constants by VASP's optB86b-vdW: in a polycrystal 9.01 km/s lengthwise and 4.83 in shear, from a bulk modulus of 246 GPa, a shear modulus of 115 GPa and a density of 4.92 g/cm³. Its acoustic impedance is 44.3 MRayl.", "The three waves' speeds in km/s are 7.84, 6.89 and 5.28 along a; 9.91, 5.28 and 5.28 along c. Over all directions they range from 2.73 to 10.07.", "Debye temperature: 743 K, from a mean speed of 5.28 km/s, which is over the single crystal's directions and weights the slowest waves most.", "Cahill's model gives 1.59 W/(m K) at 300 K for the conductivity that its lattice would have as a glass, which is roughly the least that it could have.", "In optB86b-vdW it is a metal, whose electrons carry and scatter heat, so Slack's estimate is left out."]}, "run_times": {"this_calculation": ["The learned potential PET-OMat, finite-difference Hessian to precondition DFT's relaxation, 5 runs (6 atoms): 12 to 13 s each on 4 vCPUs (AMD EPYC), summing to 62 s.", "VASP, optB86b-vdW relaxation in a fixed cell for the elastic constants, 5 runs (6 atoms, 5,175 k-points, spin-polarised): from 5.9 min (2 steps) to 72 min (5 steps) on 16 vCPUs, summing to 2.7 h.", "Together these used 43 vCPU-hours."]}}